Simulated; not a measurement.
{"formula": "CuPd2Te6", "space_group": "P-31m", "property": "relaxed structure and formation energy", "method": {"name": "r²SCAN+rVV10", "program": "dft", "known_error": "On layered crystals in our tests, it missed measured formation enthalpies by 0.08 eV per atom and volumes by 1.9% on average. Its competing phases and elements may have used any of our builds. Put on one zero, their energies agreed within 0.13 meV per atom in nine of ten, but about one magnetic run in fifty ended in another state."}, "notes": ["A learned potential took the relaxation's first steps, and DFT finished it. No distortion of lower symmetry was looked for, except any that an order of spins or orbitals brings, so the crystal may be unstable against one.", "The values with spin–orbit coupling rest on a further run, with no atom moved. All the others leave it out.", "The hull is built from a list of measured and predicted phases of these elements, in the same method. Most of those were relaxed by a learned potential and then loosely by DFT, which in a few left the potential's cell as it was.", "In our tests the cohesive energies of 22 transition metals missed by 0.4 eV per atom on average, and a compound carries its elements' errors in proportion.", "The states at the Fermi level are averaged over about 0.1 eV.", "The formation energy is relative to fcc Cu, fcc Pd (ferromagnetic in r²SCAN+rVV10, unlike the real metal; the moments lower that metal by about 10 meV per Pd atom) and trigonal Te.", "Our list of phases has no other structure of this formula, so none was compared."], "structure": {"cell": {"a": 6.971, "c": 5.138}, "sites": [["Cu", "1a", 0, 0, 0], ["Pd", "2c", "1/3", "2/3", 0], ["Te", "6k", 0.3324, 0, 0.2689]], "relaxed_in": "r²SCAN+rVV10", "before_relaxation": {"source": "a calculated one from the Alexandria database", "space_group": "P-31m", "cell": {"a": 7.063, "c": 5.173}, "sites": [["Cu", "1a", 0, 0, 0], ["Pd", "2c", "1/3", "2/3", 0], ["Te", "6k", 0.3333, 0, 0.2672]]}}, "values": {"formation_energy_eV_per_atom": -0.237, "energy_above_hull_meV_per_atom": 11, "cohesive_energy_eV_per_atom": 3.35, "band_gap_eV": 0.0, "states_at_fermi_level_per_eV_per_atom": 0.54, "unenhanced_sommerfeld_coefficient_mJ_per_K2_per_mol_of_atoms": 1.27, "density_g_per_cm3": 8.0, "volume_Å3_per_atom": 24.03, "magnetic_order": "none", "formation_energy_with_spin_orbit_eV_per_atom": -0.235, "band_gap_with_spin_orbit_eV": 0.0, "states_at_fermi_level_with_spin_orbit_per_eV_per_atom": 0.55, "dimensions_of_bonding": 2, "is_polar": false, "nearest_neighbours_Å": {"Cu–Te": 2.7, "Pd–Te": 2.71}, "neighbours": {"Cu": "6 Te at 2.70 Å [CuTe₆ octahedron, angles 84 to 96°]", "Pd": "6 Te at 2.71 Å [PdTe₆ octahedron, angles 84 to 96°]", "Te": "1 Cu at 2.70 Å and 2 Pd at 2.71 Å"}, "lowest_mixture_of_other_formulas": [{"formula": "PdTe2", "space_group": "P-3m1", "share_of_atoms": 0.667, "formation_energy_eV_per_atom": -0.349, "structure_is_from": "the Materials Project"}, {"formula": "CuTe", "space_group": "Pmmn", "share_of_atoms": 0.222, "formation_energy_eV_per_atom": -0.069, "structure_is_from": "the Materials Project"}, {"formula": "Te", "share_of_atoms": 0.111}], "energy_above_that_mixture_meV_per_atom": 11}, "notes_on_the_results": {"notes": ["Through its 6 Te, Cu shares edges with 6 Pd. Through its 6 Te, Pd shares edges with 3 Cu and 3 Pd.", "The strongest bonds, judged by their lengths, form layers, and the shortest contact between those is Te–Te at 3.32 Å.", "No lower state came from starting with parallel or opposed spins."]}, "run_times": {"relaxation_and_ground_state": ["The learned potential PET-MAD, first guess at the structure, which DFT may not use (9 atoms): 17 s on 4 vCPUs (AMD EPYC).", "r²SCAN+rVV10 single point, 8 runs (9 atoms): from 10 s (200 k-points, light settings) to 25 s (175 k-points, spin-polarised, light settings) on 4 vCPUs (AMD EPYC), summing to 2.1 min.", "r²SCAN+rVV10 single point, 4 runs (18 atoms, spin-polarised, light settings): from 12 s (100 k-points) to 27 s (96 k-points) on 16 vCPUs (AMD EPYC), summing to 79 s.", "r²SCAN+rVV10 relaxation, 2 runs (9 atoms): 11 s (162 k-points, 6 steps) and 14 s (490 k-points, 4 steps) on 16 vCPUs (AMD EPYC).", "r²SCAN+rVV10 single point with band energies (9 atoms, 288 k-points, bands at 157 k-points): 12 s on 16 vCPUs (AMD EPYC).", "r²SCAN+rVV10 single point with density of states (9 atoms, 96 k-points, 768-point k-mesh for the density of states): 10 s on 16 vCPUs (AMD EPYC).", "r²SCAN+rVV10+SOC single point with density of states (9 atoms, 96 k-points, 768-point k-mesh for the density of states): 23 s on 16 vCPUs (AMD EPYC).", "Together these used 49 vCPU-minutes."]}}